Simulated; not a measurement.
{"property": "adsorption energy", "adsorbate": "CO2", "adsorbate_name": "carbon dioxide", "adsorbate_formula": "CO2", "surface": "bare cubic TaN(100), distorted", "series": ["Adsorption of oxidants on bare cubic TaN(100), distorted, changing the oxidant"], "definition": "The energy of the slab with one adsorbate, less those of the relaxed clean slab and the free adsorbate, so that a negative one means binding. It has no zero-point, thermal or spin–orbit term.", "method": "Plane-wave PAW DFT, with a dipole correction and Gaussian smearing of 0.2 eV, extrapolated to none. r²SCAN+rVV10 relaxed the slabs at a cutoff of 570 eV with a Γ-centred 3×3 mesh. rev-vdW-DF2 and vdW-DF2 each relaxed the lowest structure and its references again, with no search of its own (so a looser form may be lower in it) and with the slab scaled to its own lattice, at 510 eV (570 for vdW-DF2). The free adsorbate is in a box, at Γ with 0.01 eV of smearing. The DFT code's cutoffs are the middle of a smooth edge, and its single points have its search for lower electronic states. The slab's runs have no spin.", "slab": "The slab was cut from the bulk crystal, with 3 atomic layers. The lowest is held at the bulk's places. The best arrangements from annealing with the learned potential PET-MAD-S were at most 0.01 eV lower in DFT. Its cell has 48 Ta and 48 N, and one adsorbate on one side, which is 0.65 per nm².", "search": "The learned potential PET-MAD with D3 and another learned potential proposed poses from 208 starts and 24 further moves. DFT took a few steps in 10 trials, and went on to relax 3. The search was for the whole molecule, and didn't look for its reactions, whose products may lie much lower. Starts were put in contact, so a barrier may lie between the gas and a structure here.", "known_errors": "Against 5 measured energies of small molecules on RuO₂, IrO₂ and TiN, r²SCAN+rVV10 failed our check. It missed them by 0.47 eV on average (41% of their mean), mostly binding too strongly. The other methods' errors in the energies were 31% in rev-vdW-DF2, 17% in vdW-DF2 and 36% in RPBE. Against the RPA on its own structures, on Cu, Ru, Mo and TiN, r²SCAN+rVV10 bound molecules more strongly by 0.42 eV on average (44%, in 38 cases), and atoms and radicals by 0.45 eV (12%, in 17). rev-vdW-DF2 did so by 21% and 13%. In 70 random cases, two searches that were at least as thorough as this one differed by over 0.05 eV in five (by up to 1.2 eV, or about 50%), and in a sixth only one of them found a minimum with the molecule whole. So a lower structure is missed in a few per cent or more. In 25 cases, 1.3 to 2 times the area moved the energy by 0.02 eV on average (1%), and 0.19 at most. On ten metallic faces two more held layers moved CO's and O's energies by 0.06 eV on average (2%), and by 0.13 at most. ", "notes": ["Real cubic TaN has vacancies. This perfect, thin slab distorts, which lifts one top N in four and lowers the energy by about 0.17 eV for each top Ta. That pattern is this cell's, not a measured one, and an adsorbate can change it.", "The energies here count from a higher, metastable form."], "adsorption_energy_eV": {"r²SCAN+rVV10": -2.25, "rev-vdW-DF2": -1.79, "vdW-DF2": -1.63}, "agreement": "The 3 functionals agree on the sign. They span 0.62 eV, or 28% of r²SCAN+rVV10's value.", "in_r²SCAN+rVV10": {"geometry": {"about": "A bond here is a distance within 0.4 Å of the sum of two covalent radii, or 0.3 Å with H.", "binding": "2 of its O are each bonded to 1 Ta of the surface; its C is bonded to 1 N and 2 Ta of the surface. Within the slab 2 Ta–N bonds opened.", "bonds_to_the_surface": {"adsorbate O (which had bonds to 1 C) to surface Ta (which had 5 N among its neighbours)": {"ang": [1.97, 1.97], "bond_index_ICOBI": [0.8, 0.8]}, "adsorbate C (which had bonds to 2 O) to surface Ta (which had 5 N among its neighbours)": {"ang": [2.27, 2.27], "bond_index_ICOBI": [0.33, 0.33]}, "adsorbate C (which had bonds to 2 O) to surface N (which had bonds to 5 Ta)": {"ang": [1.41], "bond_index_ICOBI": [1.06]}}, "height_of_its_lowest_C_over_the_outermost_N_ang": 0.86, "its_most_changed_bonds_free_and_adsorbed_ang": {"C–O": [[1.16, 1.373], [1.16, 1.373]]}, "angles_free_and_adsorbed_deg": {"at its bonded C": [[180.0], [117.1]]}, "largest_move_in_the_slab_but_for_H_ang": {"N": 1.1}, "shortest_distance_to_its_periodic_images_ang": 10.07}, "parts_of_the_energy_eV": {"straining_the_slab": 2.27, "straining_the_adsorbate": 5.02, "joining_the_two_in_those_shapes": -9.54}, "rVV10's_term_within_the_whole_eV": -0.2, "bader_charges_e": {"net_on_the_adsorbate's_atoms": -1.02, "at_its_closest_bonds_before_and_after": {"adsorbate O (which had bonds to 1 C)": [-1.17, -1.12], "surface Ta (which had 5 N among its neighbours)": [1.81, 1.92], "adsorbate C (which had bonds to 2 O)": [2.34, 1.21], "surface N (which had bonds to 5 Ta)": [-1.67, -1.33]}}, "dipole_of_the_free_adsorbate_debye": 0.0, "work_function_clean_and_covered_eV": [3.35, 3.94], "d_band_centre_of_the_clean_site_from_the_fermi_level_eV": {"Ta": 0.54}, "vibrations": {"about": "Harmonic and unscaled. The slab is fixed but for atoms bonded to the adsorbate (unless 6.5 or more times as heavy as their partner), so some modes are partly the slab's. The zero-point change is with all of it fixed. The adsorbed list has only modes with over 12% of their kinetic energy on the adsorbate. Modes against the surface are rough, and those under 100 cm⁻¹ aren't listed.", "free_per_cm": [2416, 1361, 668, 668], "adsorbed_per_cm": [1140, 1130, 848, 748, 617, 611, 498, 447, 415, 312, 252, 213], "change_of_zero_point_energy_on_adsorption_eV": 0.03}, "other_relaxed_structures": [{"binding": "2 of its O are each bonded to 1 Ta of the surface; its C is bonded to 1 N of the surface. Within the slab 3 Ta–N bonds opened.", "closest_bonds": ["adsorbate O (which had bonds to 1 C) to surface Ta (which had 5 N among its neighbours), 2.04 Å", "adsorbate O (which had bonds to 1 C) to surface Ta (which had 5 N among its neighbours), 2.09 Å"], "energy_from_the_same_zero_eV": -2.05}], "structure": {"about": "In Å, from the slab's nearest atom, with z along the outward normal.", "cell_ang": [[12.409, 0.0, 0.0], [0.0, 12.409, 0.0], [0.0, 0.0, 22.0]], "adsorbate": ["O -1.95 -1.18 0.72", "C -1.38 0.00 0.29", "O -1.96 1.17 0.72"], "nearest_atoms_of_the_slab": ["N 0.00 0.00 0.00", "Ta -2.28 -1.46 -1.21", "Ta -2.28 1.44 -1.21", "N -0.74 -3.10 -1.17", "N -0.72 3.09 -1.17", "Ta 0.72 1.43 -1.32", "Ta 0.73 -1.44 -1.32", "N -3.98 0.00 -1.32", "N -3.87 3.11 -1.29", "N -3.87 -3.11 -1.30", "Ta -0.78 0.00 -3.24"]}}, "as_the_other_functionals_relaxed_it": {"rev-vdW-DF2": {"lattice_longer_by_percent": 0.4, "binding": "2 of its O are each bonded to 1 Ta of the surface; its C is bonded to 1 N and 2 Ta of the surface. Within the slab 3 Ta–N bonds opened.", "bond_from_its_O_to_Ta_ang": 1.99}, "vdW-DF2": {"lattice_longer_by_percent": 2.9, "bond_from_its_O_to_Ta_ang": 2.0}}, "orbital_levels_from_the_vacuum_eV": {"about": "An empty level within 1.2 eV of the vacuum is left out.", "r²SCAN+rVV10": {"free_adsorbate": {"highest_filled": -9.39}}}, "runs_below": "They are those on the slab with its adsorbate, and any that ran out of memory. The references' had like inputs, and are left out with their warnings. The first steps were stopped after six on purpose, which the DFT code can call a failure.", "run_times": ["run in the DFT code that needed more memory, 15 runs: 147 to 674 s each on 8 vCPUs (AMD EPYC).", "relaxations with a learned potential, and not DFT (99 atoms): 18 s on one shared H100.", "search for poses with the learned potential PET-MAD-S 1.6.0 and D3 (99 atoms): 666 s on 16 vCPUs (AMD EPYC).", "r²SCAN+rVV10 first steps from several poses in the DFT code, 3 runs (99 atoms): 717 to 2,077 s each on 16 vCPUs (AMD EPYC).", "r²SCAN+rVV10 relaxation, 3 runs (99 atoms): 524 to 776 s each on 16 vCPUs (AMD EPYC).", "r²SCAN+rVV10 forces at displaced structures, for vibrations, in the DFT code (99 atoms): 4,350 s on 16 vCPUs (Intel Xeon).", "r²SCAN+rVV10 single point, 2 runs (99 atoms): 392 to 1,185 s each on 16 vCPUs (AMD EPYC, Intel Xeon).", "rev-vdW-DF2 relaxation (99 atoms): 674 s on 16 vCPUs (AMD EPYC).", "rev-vdW-DF2 single point (99 atoms): 130 s on 16 vCPUs (AMD EPYC).", "vdW-DF2 relaxation (99 atoms): 726 s on 16 vCPUs (AMD EPYC).", "vdW-DF2 single point (99 atoms): 162 s on 16 vCPUs (AMD EPYC)."]}